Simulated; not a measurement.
{"material": "amorphous Ge₂₉Si₁₈Se₅₃", "nominal_atomic_percent": {"Ge": 29.0, "Se": 53.0, "Si": 18.0}, "how_its_cells_were_made": "A learned potential (a NEP) cooled 6 melts of about 100 atoms (starting temperature 1200 K) at 0.7 K/ps, under 0.3 GPa, and another, PET-MAD, annealed them. VASP, in r²SCAN+rVV10 without spin, then relaxed each glass's atoms and volume at 0 K. The melts were cooled under a load, which was chosen to bring six trial glasses near their measured densities. So fast a quench leaves more disorder than a real glass has, and the composition may really crystallise or unmix.", "cell": "Number 3 of 6. One cell's values scatter about the glass's.", "atoms_in_the_cell": {"Ge": 29, "Se": 53, "Si": 18}, "structure": {"method": "A learned potential's quench, last relaxed in r²SCAN+rVV10 by our DFT code.", "cubic_cell_side_angstrom": 13.967, "positions_angstrom": {"Ge": [[1.53, 8.07, 2.54], [8.55, 7.4, 3.05], [13.47, 12.59, 0.09], [11.14, 8.5, 8.29], [7.23, 11.56, 13.79], [11.04, 10.79, 7.17], [7.52, 9.6, 3.34], [13.17, 13.2, 8.44], [12.61, 3.04, 0.79], [1.53, 0.17, 0.66], [5.14, 9.82, 2.74], [10.68, 11.19, 10.67], [3.82, 0.59, 13.54], [8.22, 4.89, 10.12], [7.96, 7.98, 12.65], [3.23, 8.52, 6.11], [5.4, 6.78, 4.53], [7.26, 4.1, 0.97], [9.33, 7.76, 0.73], [7.71, 10.33, 11.59], [4.93, 11.24, 0.67], [8.75, 10.94, 1.66], [10.83, 5.02, 7.12], [2.16, 6.06, 6.15], [4.53, 2.9, 13.04], [6.09, 4.61, 11.41], [13.96, 3.16, 12.55], [8.56, 3.96, 7.82], [2.12, 4.56, 1.23]], "Se": [[10.49, 5.69, 0.49], [7.26, 0.73, 9.6], [0.85, 2.34, 1.75], [13.37, 12.75, 5.91], [9.5, 7.22, 6.75], [5.82, 1.78, 6.19], [4.32, 10.86, 4.8], [6.14, 6.44, 13.05], [0.4, 5.63, 4.59], [5.33, 12.06, 7.96], [8.72, 2.43, 2.37], [1.77, 11.03, 11.74], [6.18, 13.66, 3.11], [10.84, 4.77, 4.59], [2.51, 9.42, 8.33], [1.18, 9.33, 4.8], [4.38, 5.75, 10.03], [6.77, 5.36, 6.97], [1.5, 1.9, 5.45], [13.06, 12.08, 2.51], [5.14, 9.62, 11.1], [12.73, 10.84, 9.15], [12.53, 2.29, 7.3], [4.13, 7.65, 2.46], [2.21, 7.36, 12.7], [10.66, 9.78, 0.9], [11.9, 8.46, 4.02], [9.34, 0.34, 6.83], [1.64, 10.24, 1.26], [8.97, 11.16, 8.72], [6.04, 8.66, 7.64], [2.26, 4.1, 12.71], [9.84, 3.5, 11.42], [13.3, 7.5, 7.54], [13.77, 5.71, 1.05], [3.77, 2.0, 9.79], [2.61, 13.49, 2.75], [9.5, 12.94, 2.94], [1.75, 13.06, 8.81], [11.83, 1.59, 3.85], [5.01, 3.14, 1.44], [1.52, 4.63, 8.22], [10.57, 13.67, 10.64], [0.11, 1.27, 11.12], [11.72, 0.54, 0.23], [9.74, 7.23, 11.13], [7.76, 13.93, 13.63], [3.87, 4.67, 4.92], [8.05, 10.8, 5.35], [13.0, 8.77, 12.78], [4.59, 13.23, 11.65], [7.15, 5.48, 3.21], [12.97, 5.38, 11.39]], "Si": [[3.95, 11.2, 12.4], [7.93, 0.44, 1.86], [3.75, 4.03, 8.73], [7.67, 1.76, 7.59], [11.67, 13.79, 2.39], [5.11, 3.87, 6.77], [10.67, 5.43, 12.21], [1.64, 1.23, 9.36], [10.3, 6.94, 4.62], [9.09, 13.46, 8.96], [13.58, 7.68, 5.34], [13.31, 0.96, 5.52], [4.63, 10.03, 8.81], [1.21, 9.38, 13.19], [4.52, 13.41, 1.55], [0.82, 2.49, 7.54], [6.04, 10.58, 6.36], [0.03, 6.74, 13.02]]}}, "density": {"method": "The volume that VASP's r²SCAN+rVV10 gave after the learned potential's quench.", "known_error": "It was about 4% under the measured density in 32 chalcogenide glasses and films.", "g_per_cm3": 4.14}, "thermal_conductivity": {"method": "Calculated by the harmonic theory of Allen and Feldman, in r²SCAN+rVV10 without spin, by our plane-wave PAW DFT code. That relaxed the cell's atoms again at its volume, to 0.003 eV/Å, and found its force constants by perturbation theory, at 300 eV and Γ. They were interpolated to 4×4×4 wavevectors, with the long-ranged forces of the Born charges. A mode's diffusivity sums its couplings to the others by the heat flux, and we gave that sum's delta function a Gaussian's standard deviation of 0.48 meV, which is four spacings of the lower half of the modes. The modes have Bose–Einstein statistics, and the structure is frozen at every temperature. Anharmonicity, the long free paths of sound waves, any electrons' heat and a film's interfaces are left out.", "known_error": "It usually reads low, and it failed its check on changes. For about 35 chalcogenide glasses and films at room temperature, it gave a median of about 0.75 of the measured value, and 0.6 to 1.15 for eight in ten. Most bulk selenides read about 0.7, as did Ge₂Sb₂Te₅, the best-measured film, while one laboratory's films and two Te-rich glasses mostly read high. It followed the changes among bulk Ge–Ga–Se glasses, but among like tellurides it did worse than assuming none. Other temperatures are unchecked, and many such glasses soften or crystallise below 600 K.", "at_300_k_w_per_m_k": 0.173, "along_x_y_and_z_at_300_k_w_per_m_k": [0.199, 0.171, 0.15], "by_temperature_w_per_m_k": {"100 K": 0.152, "150 K": 0.163, "200 K": 0.169, "250 K": 0.171, "300 K": 0.173, "400 K": 0.175, "500 K": 0.176, "600 K": 0.176}}, "dielectric_response": {"method": "Perturbation theory in r²SCAN+rVV10 by our DFT code, on one shifted k-point, with the ions' part from the harmonic modes at Γ. One soft mode can dominate that part in a cell.", "known_error": "These weren't checked against measurements, and defect levels in a quenched cell's gap can inflate them. In 99 chalcogenide cells the electronic constant was a median 6% above that of a method in VASP, and the static one 9%. In this cell, the program warned that the k-points may be too few for this response.", "electronic_dielectric_constant": 8.82, "static_dielectric_constant": 15.4, "mean_born_charges_e": {"Ge": 1.49, "Se": -1.57, "Si": 2.22}}, "run_times": ["r²SCAN+rVV10 relaxation, perturbation theory with a field and Allen–Feldman sums in our DFT code (100 atoms): 790 s on 16 vCPUs (AMD EPYC)."]}